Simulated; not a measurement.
{"material": "amorphous Al₀.₅B₀.₅O₁.₀₉N₀.₂₇ on GaN", "family": "amorphous insulators on GaN and silicon carbide", "design": {"channel": "GaN", "host": "B", "guest": "Al", "share": 0.5, "nitrogen": 0.2}, "what": "one periodic stack of amorphous Al₀.₅B₀.₅O₁.₀₉N₀.₂₇ and GaN(0001), with two interfaces", "formula": "Al30Ga120B30H18N138O72", "method": "Quenched from the melt with the learned potential PET-MAD, and partly relaxed in r²SCAN with the channel's inner planes held. The barriers use this stack's line-up, HSE06 edges for the channel, and dielectric-dependent PBE0 edges for the vibrating glass. The channel is two mirrored halves, whose backs are capped with hydrogen and face each other across a gap.", "check_against_measurements": {"summary": "Barriers for holes were compared with 18 photoemission values from three groups, mostly of simple oxides on GaN. A change of insulator within one group's values was 0.63 eV off, against 1.03 eV for predicting no change, but among the metal oxides alone it was hardly better than predicting no change. Barriers for electrons failed the same check (1.6 eV off, no better than no change), and oxynitrides, the interface's own dipole and the other properties are unchecked.", "properties": {"barrier for holes": {"bar": "missed, with an error in a change of 0.63 eV, where 0.5 was allowed and predicting no change gives 1.03", "least_change_taken_as_resolved": "0.65 eV"}}, "failed": {"barrier for electrons": "an error in a change of 1.63 eV, against a bar of 0.50 and 1.60 for predicting no change"}}, "known_limit": "Against 12 measured cases on GaN and SiC, ten of this method's conduction edges were within about 0.8 eV, as often high as low. MgO's was about 3 eV too low, and that of an oxide of Al and Ti 1.5 eV too high. So a change in the barrier for electrons between insulators was no better than predicting none.", "caveats": ["By our own rule, a cell is partly crystallised if its cations' strongest Bragg peak is over half a perfect crystal's. Glassy ones have 0.15 to 0.4 of it, and some lie between.", "The hybrid's gaps of these glasses can miss those of real films by about 2 eV either way. Silica's is 9.9 eV against a measured 8.9 (Afanas'ev and Stesmans, 2000), and MgO's barriers on GaN are 2.3 eV for holes and 0.1 for electrons, against a measured 1.2 and 2.8 (Supardan and colleagues, 2019)."], "against_photoemission": "This very pair wasn't compared. In the check's Al₂O₃ on GaN, the insulator's conduction edge over the channel's valence edge is 0.13 eV above the median of 3 series of measurements (whose values span 0.8 eV), and the barrier for holes is within 0.1 eV of the median of 2 series of measurements (whose values span 0.8 eV). In the check's Al₀.₆₄Ti₀.₃₆O₁.₆₈ on GaN, the insulator's conduction edge over the channel's valence edge is 1.55 eV above one group's measured value, and the barrier for holes is 0.66 eV above one group's measured value. Nitrogen moves the valence edge, and this design may miss by another amount.", "quench_ps": 13.8, "partly_crystallised": false, "strongest_bragg_peak_of_the_cations": 0.14, "barriers_ev": {"electrons": 2.598, "holes": 1.201}, "r2scan_gap_at_one_k_point_ev": 0.52, "largest_force_left_ev_angstrom": 0.077, "structure_from_learned_potential": {"lattice_angstrom": [[9.567, 5.524, 0.0], [-9.567, 5.524, 0.0], [0.0, 0.0, 47.136]], "sites_fractional": [["Ga", 0.0082, 0.5182, 0.5917], ["Ga", 0.1567, 0.8169, 0.5932], ["Ga", 0.9921, 0.0058, 0.5977], ["Ga", 0.1546, 0.3371, 0.5981], ["Ga", 0.3381, 0.6689, 0.5914], ["Ga", 0.3243, 0.1614, 0.5986], ["Ga", 0.4957, 0.497, 0.5963], ["Ga", 0.6658, 0.836, 0.5924], ["Ga", 0.4954, 0.9999, 0.5947], ["Ga", 0.6644, 0.3331, 0.5935], ["Ga", 0.8323, 0.669, 0.5952], ["Ga", 0.8431, 0.1749, 0.5956], ["N", 0.1798, 0.6704, 0.5767], ["N", 0.3255, 0.9958, 0.5832], ["N", 0.1636, 0.1709, 0.5841], ["N", 0.3307, 0.496, 0.5827], ["N", 0.5016, 0.8369, 0.5798], ["N", 0.4936, 0.3282, 0.583], ["N", 0.6612, 0.6654, 0.5822], ["N", 0.8285, 0.0005, 0.5804], ["N", 0.6669, 0.1658, 0.5832], ["N", 0.8303, 0.5011, 0.5809], ["N", 0.9995, 0.8374, 0.582], ["N", 0.9991, 0.3453, 0.5807], ["Ga", 0.1682, 0.6673, 0.5373], ["Ga", 0.332, 0.9997, 0.5408], ["Ga", 0.1661, 0.1671, 0.5417], ["Ga", 0.3325, 0.4983, 0.5406], ["Ga", 0.5003, 0.834, 0.539], ["Ga", 0.4981, 0.3321, 0.5408], ["Ga", 0.6659, 0.6661, 0.5403], ["Ga", 0.8335, 0.0002, 0.5397], ["Ga", 0.6674, 0.1662, 0.5406], ["Ga", 0.8329, 0.5003, 0.5397], ["Ga", 0.9998, 0.8346, 0.5406], ["Ga", 0.0005, 0.3346, 0.5399], ["N", 0.0, 0.5, 0.5266], ["N", 0.1667, 0.8333, 0.5266], ["N", 0.0, 0.0, 0.5266], ["N", 0.1667, 0.3333, 0.5266], ["N", 0.3333, 0.6667, 0.5266], ["N", 0.3333, 0.1667, 0.5266], ["N", 0.5, 0.5, 0.5266], ["N", 0.6667, 0.8333, 0.5266], ["N", 0.5, 0.0, 0.5266], ["N", 0.6667, 0.3333, 0.5266], ["N", 0.8333, 0.6667, 0.5266], ["N", 0.8333, 0.1667, 0.5266], ["Ga", 0.0, 0.5, 0.485], ["Ga", 0.1667, 0.8333, 0.485], ["Ga", 0.0, 0.0, 0.485], ["Ga", 0.1667, 0.3333, 0.485], ["Ga", 0.3333, 0.6667, 0.485], ["Ga", 0.3333, 0.1667, 0.485], ["Ga", 0.5, 0.5, 0.485], ["Ga", 0.6667, 0.8333, 0.485], ["Ga", 0.5, 0.0, 0.485], ["Ga", 0.6667, 0.3333, 0.485], ["Ga", 0.8333, 0.6667, 0.485], ["Ga", 0.8333, 0.1667, 0.485], ["N", 0.1667, 0.6667, 0.4715], ["N", 0.3333, 1.0, 0.4715], ["N", 0.1667, 0.1667, 0.4715], ["N", 0.3333, 0.5, 0.4715], ["N", 0.5, 0.8333, 0.4715], ["N", 0.5, 0.3333, 0.4715], ["N", 0.6667, 0.6667, 0.4715], ["N", 0.8333, 1.0, 0.4715], ["N", 0.6667, 0.1667, 0.4715], ["N", 0.8333, 0.5, 0.4715], ["N", 0.0, 0.8333, 0.4715], ["N", 1.0, 0.3333, 0.4715], ["Ga", 0.1667, 0.6667, 0.4299], ["Ga", 0.3333, 1.0, 0.4299], ["Ga", 0.1667, 0.1667, 0.4299], ["Ga", 0.3333, 0.5, 0.4299], ["Ga", 0.5, 0.8333, 0.4299], ["Ga", 0.5, 0.3333, 0.4299], ["Ga", 0.6667, 0.6667, 0.4299], ["Ga", 0.8333, 1.0, 0.4299], ["Ga", 0.6667, 0.1667, 0.4299], ["Ga", 0.8333, 0.5, 0.4299], ["Ga", 0.0, 0.8333, 0.4299], ["Ga", 1.0, 0.3333, 0.4299], ["N", 0.0, 0.5, 0.4164], ["N", 0.1667, 0.8333, 0.4164], ["N", 0.0, 0.0, 0.4164], ["N", 0.1667, 0.3333, 0.4164], ["N", 0.3333, 0.6667, 0.4164], ["N", 0.3333, 0.1667, 0.4164], ["N", 0.5, 0.5, 0.4164], ["N", 0.6667, 0.8333, 0.4164], ["N", 0.5, 0.0, 0.4164], ["N", 0.6667, 0.3333, 0.4164], ["N", 0.8333, 0.6667, 0.4164], ["N", 0.8333, 0.1667, 0.4164], ["Ga", 0.0, 0.5, 0.3748], ["Ga", 0.1667, 0.8333, 0.3748], ["Ga", 0.0, 0.0, 0.3748], ["Ga", 0.1667, 0.3333, 0.3748], ["Ga", 0.3333, 0.6667, 0.3748], ["Ga", 0.3333, 0.1667, 0.3748], ["Ga", 0.5, 0.5, 0.3748], ["Ga", 0.6667, 0.8333, 0.3748], ["Ga", 0.5, 0.0, 0.3748], ["Ga", 0.6667, 0.3333, 0.3748], ["Ga", 0.8333, 0.6667, 0.3748], ["Ga", 0.8333, 0.1667, 0.3748], ["N", 0.1667, 0.6667, 0.3613], ["N", 0.3333, 1.0, 0.3613], ["N", 0.1667, 0.1667, 0.3613], ["N", 0.3333, 0.5, 0.3613], ["N", 0.5, 0.8333, 0.3613], ["N", 0.5, 0.3333, 0.3613], ["N", 0.6667, 0.6667, 0.3613], ["N", 0.8333, 1.0, 0.3613], ["N", 0.6667, 0.1667, 0.3613], ["N", 0.8333, 0.5, 0.3613], ["N", 0.0, 0.8333, 0.3613], ["N", 1.0, 0.3333, 0.3613], ["H", 0.3333, 1.0, 0.3396], ["H", 0.1667, 0.1667, 0.3396], ["H", 0.3333, 0.5, 0.3396], ["H", 0.5, 0.8333, 0.3396], ["H", 0.6667, 0.6667, 0.3396], ["H", 0.6667, 0.1667, 0.3396], ["H", 0.8333, 0.5, 0.3396], ["H", 0.0, 0.8333, 0.3396], ["H", 1.0, 0.3333, 0.3396], ["Ga", 0.0028, 0.5002, 0.0026], ["Ga", 0.1806, 0.828, 0.9983], ["Ga", 0.9956, 0.9982, 0.9976], ["Ga", 0.1751, 0.34, 0.9979], ["Ga", 0.3387, 0.6916, 0.996], ["Ga", 0.3251, 0.1645, 0.998], ["Ga", 0.4914, 0.4986, 0.9991], ["Ga", 0.6534, 0.8308, 0.0033], ["Ga", 0.5031, 0.0056, 0.0022], ["Ga", 0.664, 0.3411, 0.9974], ["Ga", 0.8358, 0.6688, 0.0061], ["Ga", 0.8418, 0.181, 0.9948], ["N", 0.1634, 0.6627, 0.016], ["N", 0.3353, 0.0057, 0.0134], ["N", 0.1591, 0.1644, 0.0129], ["N", 0.335, 0.5152, 0.0121], ["N", 0.4981, 0.8424, 0.0168], ["N", 0.4932, 0.3333, 0.0126], ["N", 0.6655, 0.6662, 0.0135], ["N", 0.8287, 0.0023, 0.0114], ["N", 0.6717, 0.1765, 0.0111], ["N", 0.8309, 0.5, 0.0142], ["N", 0.0081, 0.8355, 0.0113], ["N", 0.0053, 0.3326, 0.0134], ["Ga", 0.1673, 0.6664, 0.0556], ["Ga", 0.3335, 0.0011, 0.0547], ["Ga", 0.1659, 0.167, 0.0542], ["Ga", 0.3325, 0.5028, 0.0537], ["Ga", 0.4979, 0.8334, 0.0566], ["Ga", 0.4987, 0.3328, 0.0542], ["Ga", 0.6648, 0.6657, 0.0558], ["Ga", 0.8337, 0.0022, 0.0538], ["Ga", 0.6687, 0.1685, 0.0538], ["Ga", 0.833, 0.4982, 0.0557], ["Ga", 0.004, 0.8359, 0.0547], ["Ga", 0.0011, 0.3322, 0.0545], ["N", 0.0, 0.5, 0.0687], ["N", 0.1667, 0.8333, 0.0687], ["N", 0.0, 0.0, 0.0687], ["N", 0.1667, 0.3333, 0.0687], ["N", 0.3333, 0.6667, 0.0687], ["N", 0.3333, 0.1667, 0.0687], ["N", 0.5, 0.5, 0.0687], ["N", 0.6667, 0.8333, 0.0687], ["N", 0.5, 0.0, 0.0687], ["N", 0.6667, 0.3333, 0.0687], ["N", 0.8333, 0.6667, 0.0687], ["N", 0.8333, 0.1667, 0.0687], ["Ga", 0.0, 0.5, 0.1102], ["Ga", 0.1667, 0.8333, 0.1102], ["Ga", 0.0, 0.0, 0.1102], ["Ga", 0.1667, 0.3333, 0.1102], ["Ga", 0.3333, 0.6667, 0.1102], ["Ga", 0.3333, 0.1667, 0.1102], ["Ga", 0.5, 0.5, 0.1102], ["Ga", 0.6667, 0.8333, 0.1102], ["Ga", 0.5, 0.0, 0.1102], ["Ga", 0.6667, 0.3333, 0.1102], ["Ga", 0.8333, 0.6667, 0.1102], ["Ga", 0.8333, 0.1667, 0.1102], ["N", 0.1667, 0.6667, 0.1238], ["N", 0.3333, 1.0, 0.1238], ["N", 0.1667, 0.1667, 0.1238], ["N", 0.3333, 0.5, 0.1238], ["N", 0.5, 0.8333, 0.1238], ["N", 0.5, 0.3333, 0.1238], ["N", 0.6667, 0.6667, 0.1238], ["N", 0.8333, 1.0, 0.1238], ["N", 0.6667, 0.1667, 0.1238], ["N", 0.8333, 0.5, 0.1238], ["N", 0.0, 0.8333, 0.1238], ["N", 1.0, 0.3333, 0.1238], ["Ga", 0.1667, 0.6667, 0.1653], ["Ga", 0.3333, 1.0, 0.1653], ["Ga", 0.1667, 0.1667, 0.1653], ["Ga", 0.3333, 0.5, 0.1653], ["Ga", 0.5, 0.8333, 0.1653], ["Ga", 0.5, 0.3333, 0.1653], ["Ga", 0.6667, 0.6667, 0.1653], ["Ga", 0.8333, 1.0, 0.1653], ["Ga", 0.6667, 0.1667, 0.1653], ["Ga", 0.8333, 0.5, 0.1653], ["Ga", 0.0, 0.8333, 0.1653], ["Ga", 1.0, 0.3333, 0.1653], ["N", 0.0, 0.5, 0.1789], ["N", 0.1667, 0.8333, 0.1789], ["N", 0.0, 0.0, 0.1789], ["N", 0.1667, 0.3333, 0.1789], ["N", 0.3333, 0.6667, 0.1789], ["N", 0.3333, 0.1667, 0.1789], ["N", 0.5, 0.5, 0.1789], ["N", 0.6667, 0.8333, 0.1789], ["N", 0.5, 0.0, 0.1789], ["N", 0.6667, 0.3333, 0.1789], ["N", 0.8333, 0.6667, 0.1789], ["N", 0.8333, 0.1667, 0.1789], ["Ga", 0.0, 0.5, 0.2204], ["Ga", 0.1667, 0.8333, 0.2204], ["Ga", 0.0, 0.0, 0.2204], ["Ga", 0.1667, 0.3333, 0.2204], ["Ga", 0.3333, 0.6667, 0.2204], ["Ga", 0.3333, 0.1667, 0.2204], ["Ga", 0.5, 0.5, 0.2204], ["Ga", 0.6667, 0.8333, 0.2204], ["Ga", 0.5, 0.0, 0.2204], ["Ga", 0.6667, 0.3333, 0.2204], ["Ga", 0.8333, 0.6667, 0.2204], ["Ga", 0.8333, 0.1667, 0.2204], ["N", 0.1667, 0.6667, 0.234], ["N", 0.3333, 1.0, 0.234], ["N", 0.1667, 0.1667, 0.234], ["N", 0.3333, 0.5, 0.234], ["N", 0.5, 0.8333, 0.234], ["N", 0.5, 0.3333, 0.234], ["N", 0.6667, 0.6667, 0.234], ["N", 0.8333, 1.0, 0.234], ["N", 0.6667, 0.1667, 0.234], ["N", 0.8333, 0.5, 0.234], ["N", 0.0, 0.8333, 0.234], ["N", 1.0, 0.3333, 0.234], ["H", 0.3333, 1.0, 0.2556], ["H", 0.1667, 0.1667, 0.2556], ["H", 0.3333, 0.5, 0.2556], ["H", 0.5, 0.8333, 0.2556], ["H", 0.6667, 0.6667, 0.2556], ["H", 0.6667, 0.1667, 0.2556], ["H", 0.8333, 0.5, 0.2556], ["H", 0.0, 0.8333, 0.2556], ["H", 1.0, 0.3333, 0.2556], ["N", 0.2306, 0.3416, 0.9596], ["O", 0.5815, 0.2974, 0.7813], ["Al", 0.4128, 0.9481, 0.7529], ["Al", 0.6683, 0.5062, 0.6503], ["Al", 0.9832, 0.6508, 0.8447], ["O", 0.4361, 0.5497, 0.7382], ["O", 0.8164, 0.0776, 0.8002], ["Al", 0.6957, 0.6942, 0.7003], ["O", 0.7413, 0.0168, 0.7366], ["Al", 0.025, 0.3624, 0.7675], ["B", 0.603, 0.9049, 0.9552], ["O", 0.3807, 0.7874, 0.8297], ["B", 0.0403, 0.3364, 0.7086], ["O", 0.0671, 0.6594, 0.6209], ["Al", 0.3397, 0.101, 0.926], ["O", 0.9957, 0.0066, 0.8886], ["O", 0.3107, 0.511, 0.8169], ["O", 0.7312, 0.7425, 0.949], ["O", 0.059, 0.3681, 0.8088], ["Al", 0.5692, 0.4217, 0.9382], ["O", 0.8444, 0.2896, 0.6375], ["Al", 0.7243, 0.3616, 0.841], ["Al", 0.75, 0.3873, 0.7624], ["B", 0.2664, 0.9933, 0.7092], ["O", 0.4611, 0.2737, 0.9136], ["O", 0.6322, 0.5338, 0.9067], ["Al", 0.2704, 0.5699, 0.8918], ["O", 0.1473, 0.4602, 0.8676], ["B", 0.213, 0.666, 0.7579], ["O", 0.3971, 0.9176, 0.8712], ["N", 0.8215, 0.6547, 0.6348], ["N", 0.2832, 0.1396, 0.959], ["N", 0.7144, 0.8655, 0.8751], ["B", 0.2011, 0.425, 0.8022], ["O", 0.5594, 0.0487, 0.7754], ["O", 0.6369, 0.8657, 0.6343], ["O", 0.3399, 0.9953, 0.8073], ["B", 0.4979, 0.8447, 0.6353], ["O", 0.0039, 0.8041, 0.6663], ["N", 0.5357, 0.7629, 0.9657], ["O", 0.6673, 0.3527, 0.6345], ["Al", 0.5262, 0.1352, 0.8037], ["O", 0.6629, 0.3785, 0.96], ["Al", 0.4213, 0.6652, 0.7167], ["B", 0.5774, 0.7888, 0.8782], ["O", 0.0591, 0.3838, 0.6834], ["N", 0.6006, 0.5072, 0.6875], ["Al", 0.8019, 0.9545, 0.6545], ["O", 0.2851, 0.794, 0.7705], ["O", 0.1558, 0.8499, 0.7125], ["Al", 0.8639, 0.0463, 0.8803], ["O", 0.6244, 0.6874, 0.8279], ["O", 0.3816, 0.7054, 0.6326], ["B", 0.5742, 0.4008, 0.7984], ["N", 0.4943, 0.5227, 0.9566], ["O", 0.2064, 0.0047, 0.8987], ["B", 0.1145, 0.0589, 0.9028], ["B", 0.8703, 0.0794, 0.8259], ["Al", 0.9855, 0.2712, 0.6523], ["N", 0.6117, 0.7902, 0.7084], ["O", 0.8439, 0.1408, 0.907], ["N", 0.2824, 0.7943, 0.9688], ["O", 0.9654, 0.1592, 0.6235], ["O", 0.6554, 0.4478, 0.8209], ["Al", 0.9038, 0.0866, 0.7152], ["B", 0.2863, 0.1564, 0.6641], ["O", 0.1794, 0.667, 0.9043], ["O", 0.148, 0.6533, 0.6716], ["Al", 0.785, 0.5698, 0.8882], ["O", 0.9149, 0.9166, 0.633], ["N", 0.7194, 0.4568, 0.7294], ["Al", 0.7765, 0.7956, 0.8454], ["O", 0.681, 0.3956, 0.8741], ["B", 0.6063, 0.4143, 0.71], ["B", 0.4087, 0.8149, 0.8579], ["Al", 0.242, 0.5769, 0.6562], ["N", 0.4062, 0.3887, 0.8558], ["Al", 0.0023, 0.8591, 0.7019], ["Al", 0.3724, 0.4143, 0.7613], ["B", 0.2711, 0.0603, 0.8179], ["O", 0.3525, 0.26, 0.748], ["O", 0.251, 0.6521, 0.7286], ["N", 0.0882, 0.5545, 0.7684], ["Al", 0.4209, 0.4518, 0.6712], ["N", 0.8762, 0.2378, 0.955], ["O", 0.3299, 0.518, 0.9209], ["B", 0.8262, 0.125, 0.9352], ["B", 0.0659, 0.0517, 0.8343], ["Al", 0.5181, 0.3844, 0.8833], ["B", 0.7896, 0.3668, 0.647], ["B", 0.0363, 0.5693, 0.9095], ["B", 0.9519, 0.3864, 0.9465], ["O", 0.2926, 0.2785, 0.6718], ["Al", 0.2405, 0.8527, 0.8906], ["O", 0.3566, 0.1969, 0.824], ["O", 0.6465, 0.1929, 0.8294], ["N", 0.917, 0.9801, 0.8329], ["O", 0.1577, 0.1908, 0.8433], ["O", 0.3521, 0.9449, 0.9258], ["B", 0.3416, 0.4635, 0.9454], ["O", 0.8495, 0.7051, 0.7165], ["N", 0.7445, 0.9736, 0.946], ["B", 0.8483, 0.5795, 0.7222], ["O", 0.8723, 0.1051, 0.6769], ["O", 0.1507, 0.4223, 0.6345], ["O", 0.5273, 0.9778, 0.9586], ["O", 0.9487, 0.9499, 0.9592], ["N", 0.0075, 0.265, 0.732], ["B", 0.2197, 0.2148, 0.9475], ["O", 0.1484, 0.784, 0.8552], ["O", 0.8478, 0.6835, 0.8568], ["Al", 0.9861, 0.6426, 0.6534], ["O", 0.0638, 0.6882, 0.8084], ["O", 0.8526, 0.4733, 0.6657], ["B", 0.6189, 0.8966, 0.7252], ["N", 0.3598, 0.0528, 0.7318], ["O", 0.9885, 0.4341, 0.9182], ["O", 0.7896, 0.8026, 0.6711], ["N", 0.4376, 0.7189, 0.8758], ["B", 0.0039, 0.5913, 0.7861], ["O", 0.9484, 0.6149, 0.9005], ["O", 0.9835, 0.9907, 0.7144], ["O", 0.1328, 0.9851, 0.8221], ["O", 0.9118, 0.4611, 0.8433], ["B", 0.882, 0.7907, 0.6498], ["O", 0.1636, 0.1757, 0.9198], ["B", 0.5884, 0.677, 0.9551], ["Al", 0.7372, 0.0984, 0.771], ["O", 0.8928, 0.174, 0.8486], ["Al", 0.4723, 0.5321, 0.8277], ["O", 0.4889, 0.879, 0.7305], ["O", 0.5069, 0.491, 0.6363], ["O", 0.995, 0.4953, 0.9645], ["O", 0.2512, 0.0512, 0.6848], ["B", 0.3045, 0.2639, 0.8429], ["Al", 0.2424, 0.8088, 0.8203], ["Al", 0.0098, 0.3666, 0.846], ["O", 0.484, 0.448, 0.7921], ["O", 0.502, 0.2779, 0.7101], ["O", 0.9671, 0.5773, 0.7186], ["O", 0.4795, 0.9545, 0.6333], ["Al", 0.1351, 0.6807, 0.7075], ["O", 0.8292, 0.2817, 0.766], ["O", 0.3564, 0.5666, 0.6818], ["B", 0.8145, 0.8916, 0.9509], ["B", 0.4075, 0.2029, 0.7313], ["B", 0.3774, 0.8959, 0.9509], ["O", 0.8663, 0.5347, 0.7817], ["O", 0.2057, 0.3816, 0.7744], ["O", 0.3005, 0.1247, 0.6369]]}, "structure_after_r2scan": {"lattice_angstrom": [[9.567, 5.524, 0.0], [-9.567, 5.524, 0.0], [0.0, 0.0, 47.136]], "sites_fractional": [["Ga", 0.0068, 0.5111, 0.5931], ["Ga", 0.159, 0.8123, 0.5934], ["Ga", 0.9946, 0.9934, 0.5959], ["Ga", 0.1645, 0.3408, 0.5971], ["Ga", 0.3408, 0.6672, 0.5919], ["Ga", 0.3271, 0.159, 0.5983], ["Ga", 0.501, 0.4961, 0.5972], ["Ga", 0.6674, 0.8333, 0.593], ["Ga", 0.4954, 0.9961, 0.5954], ["Ga", 0.6667, 0.3316, 0.5947], ["Ga", 0.8343, 0.6672, 0.5958], ["Ga", 0.8392, 0.1659, 0.5946], ["N", 0.1794, 0.6632, 0.5771], ["N", 0.3266, 0.9921, 0.583], ["N", 0.1626, 0.168, 0.5849], ["N", 0.3368, 0.4966, 0.5825], ["N", 0.5035, 0.8351, 0.5798], ["N", 0.4961, 0.3264, 0.5831], ["N", 0.6638, 0.6637, 0.582], ["N", 0.8326, 0.9957, 0.5799], ["N", 0.667, 0.1635, 0.5835], ["N", 0.8319, 0.4986, 0.5813], ["N", 0.0021, 0.8314, 0.5812], ["N", 0.0003, 0.338, 0.5814], ["Ga", 0.1682, 0.6666, 0.5376], ["Ga", 0.3322, 0.999, 0.5409], ["Ga", 0.166, 0.1669, 0.5416], ["Ga", 0.3338, 0.4989, 0.5404], ["Ga", 0.5005, 0.8338, 0.5391], ["Ga", 0.4989, 0.3323, 0.541], ["Ga", 0.6661, 0.666, 0.5404], ["Ga", 0.8333, 0.9991, 0.5394], ["Ga", 0.6669, 0.1661, 0.5407], ["Ga", 0.8331, 0.5002, 0.54], ["Ga", 1.0, 0.8333, 0.5401], ["Ga", 0.0007, 0.3344, 0.5402], ["N", 0.0, 0.5, 0.5266], ["N", 0.1667, 0.8333, 0.5266], ["N", 0.0, 0.0, 0.5266], ["N", 0.1667, 0.3333, 0.5266], ["N", 0.3333, 0.6667, 0.5266], ["N", 0.3333, 0.1667, 0.5266], ["N", 0.5, 0.5, 0.5266], ["N", 0.6667, 0.8333, 0.5266], ["N", 0.5, 0.0, 0.5266], ["N", 0.6667, 0.3333, 0.5266], ["N", 0.8333, 0.6667, 0.5266], ["N", 0.8333, 0.1667, 0.5266], ["Ga", 0.0, 0.5, 0.485], ["Ga", 0.1667, 0.8333, 0.485], ["Ga", 0.0, 0.0, 0.485], ["Ga", 0.1667, 0.3333, 0.485], ["Ga", 0.3333, 0.6667, 0.485], ["Ga", 0.3333, 0.1667, 0.485], ["Ga", 0.5, 0.5, 0.485], ["Ga", 0.6667, 0.8333, 0.485], ["Ga", 0.5, 0.0, 0.485], ["Ga", 0.6667, 0.3333, 0.485], ["Ga", 0.8333, 0.6667, 0.485], ["Ga", 0.8333, 0.1667, 0.485], ["N", 0.1667, 0.6667, 0.4715], ["N", 0.3333, 1.0, 0.4715], ["N", 0.1667, 0.1667, 0.4715], ["N", 0.3333, 0.5, 0.4715], ["N", 0.5, 0.8333, 0.4715], ["N", 0.5, 0.3333, 0.4715], ["N", 0.6667, 0.6667, 0.4715], ["N", 0.8333, 1.0, 0.4715], ["N", 0.6667, 0.1667, 0.4715], ["N", 0.8333, 0.5, 0.4715], ["N", 0.0, 0.8333, 0.4715], ["N", 1.0, 0.3333, 0.4715], ["Ga", 0.1667, 0.6667, 0.4299], ["Ga", 0.3333, 1.0, 0.4299], ["Ga", 0.1667, 0.1667, 0.4299], ["Ga", 0.3333, 0.5, 0.4299], ["Ga", 0.5, 0.8333, 0.4299], ["Ga", 0.5, 0.3333, 0.4299], ["Ga", 0.6667, 0.6667, 0.4299], ["Ga", 0.8333, 1.0, 0.4299], ["Ga", 0.6667, 0.1667, 0.4299], ["Ga", 0.8333, 0.5, 0.4299], ["Ga", 0.0, 0.8333, 0.4299], ["Ga", 1.0, 0.3333, 0.4299], ["N", 0.0, 0.5, 0.4164], ["N", 0.1667, 0.8333, 0.4164], ["N", 0.0, 0.0, 0.4164], ["N", 0.1667, 0.3333, 0.4164], ["N", 0.3333, 0.6667, 0.4164], ["N", 0.3333, 0.1667, 0.4164], ["N", 0.5, 0.5, 0.4164], ["N", 0.6667, 0.8333, 0.4164], ["N", 0.5, 0.0, 0.4164], ["N", 0.6667, 0.3333, 0.4164], ["N", 0.8333, 0.6667, 0.4164], ["N", 0.8333, 0.1667, 0.4164], ["Ga", 0.0, 0.5, 0.3748], ["Ga", 0.1667, 0.8333, 0.3748], ["Ga", 0.0, 0.0, 0.3748], ["Ga", 0.1667, 0.3333, 0.3748], ["Ga", 0.3333, 0.6667, 0.3748], ["Ga", 0.3333, 0.1667, 0.3748], ["Ga", 0.5, 0.5, 0.3748], ["Ga", 0.6667, 0.8333, 0.3748], ["Ga", 0.5, 0.0, 0.3748], ["Ga", 0.6667, 0.3333, 0.3748], ["Ga", 0.8333, 0.6667, 0.3748], ["Ga", 0.8333, 0.1667, 0.3748], ["N", 0.1667, 0.6667, 0.3613], ["N", 0.3333, 1.0, 0.3613], ["N", 0.1667, 0.1667, 0.3613], ["N", 0.3333, 0.5, 0.3613], ["N", 0.5, 0.8333, 0.3613], ["N", 0.5, 0.3333, 0.3613], ["N", 0.6667, 0.6667, 0.3613], ["N", 0.8333, 1.0, 0.3613], ["N", 0.6667, 0.1667, 0.3613], ["N", 0.8333, 0.5, 0.3613], ["N", 0.0, 0.8333, 0.3613], ["N", 1.0, 0.3333, 0.3613], ["H", 0.3333, 1.0, 0.3396], ["H", 0.1667, 0.1667, 0.3396], ["H", 0.3333, 0.5, 0.3396], ["H", 0.5, 0.8333, 0.3396], ["H", 0.6667, 0.6667, 0.3396], ["H", 0.6667, 0.1667, 0.3396], ["H", 0.8333, 0.5, 0.3396], ["H", 0.0, 0.8333, 0.3396], ["H", 1.0, 0.3333, 0.3396], ["Ga", 0.0027, 0.4993, 0.0028], ["Ga", 0.18, 0.8273, 0.9985], ["Ga", 0.9962, 0.9977, 0.9983], ["Ga", 0.1761, 0.3385, 0.9984], ["Ga", 0.3392, 0.6919, 0.9964], ["Ga", 0.3255, 0.163, 0.9985], ["Ga", 0.4929, 0.498, 0.9995], ["Ga", 0.6542, 0.8301, 0.0036], ["Ga", 0.5031, 0.005, 0.0024], ["Ga", 0.6648, 0.3405, 0.9981], ["Ga", 0.8359, 0.6678, 0.0054], ["Ga", 0.8423, 0.1804, 0.9953], ["N", 0.1634, 0.6618, 0.0162], ["N", 0.3357, 0.0045, 0.0138], ["N", 0.1599, 0.1633, 0.0134], ["N", 0.3364, 0.515, 0.0123], ["N", 0.4993, 0.8426, 0.017], ["N", 0.4937, 0.3327, 0.0129], ["N", 0.6663, 0.666, 0.0137], ["N", 0.8289, 0.0018, 0.0117], ["N", 0.672, 0.1756, 0.0115], ["N", 0.8316, 0.4999, 0.0144], ["N", 0.0078, 0.8345, 0.0116], ["N", 0.0062, 0.332, 0.0137], ["Ga", 0.1671, 0.6662, 0.0557], ["Ga", 0.3335, 0.001, 0.0549], ["Ga", 0.1659, 0.1668, 0.0543], ["Ga", 0.3326, 0.5029, 0.0537], ["Ga", 0.4979, 0.8333, 0.0567], ["Ga", 0.4986, 0.3327, 0.0543], ["Ga", 0.6651, 0.6656, 0.0558], ["Ga", 0.8338, 0.0023, 0.0539], ["Ga", 0.6686, 0.1683, 0.0539], ["Ga", 0.8331, 0.4986, 0.0557], ["Ga", 0.0037, 0.8354, 0.0546], ["Ga", 0.0014, 0.3322, 0.0545], ["N", 0.0, 0.5, 0.0687], ["N", 0.1667, 0.8333, 0.0687], ["N", 0.0, 0.0, 0.0687], ["N", 0.1667, 0.3333, 0.0687], ["N", 0.3333, 0.6667, 0.0687], ["N", 0.3333, 0.1667, 0.0687], ["N", 0.5, 0.5, 0.0687], ["N", 0.6667, 0.8333, 0.0687], ["N", 0.5, 0.0, 0.0687], ["N", 0.6667, 0.3333, 0.0687], ["N", 0.8333, 0.6667, 0.0687], ["N", 0.8333, 0.1667, 0.0687], ["Ga", 0.0, 0.5, 0.1102], ["Ga", 0.1667, 0.8333, 0.1102], ["Ga", 0.0, 0.0, 0.1102], ["Ga", 0.1667, 0.3333, 0.1102], ["Ga", 0.3333, 0.6667, 0.1102], ["Ga", 0.3333, 0.1667, 0.1102], ["Ga", 0.5, 0.5, 0.1102], ["Ga", 0.6667, 0.8333, 0.1102], ["Ga", 0.5, 0.0, 0.1102], ["Ga", 0.6667, 0.3333, 0.1102], ["Ga", 0.8333, 0.6667, 0.1102], ["Ga", 0.8333, 0.1667, 0.1102], ["N", 0.1667, 0.6667, 0.1238], ["N", 0.3333, 1.0, 0.1238], ["N", 0.1667, 0.1667, 0.1238], ["N", 0.3333, 0.5, 0.1238], ["N", 0.5, 0.8333, 0.1238], ["N", 0.5, 0.3333, 0.1238], ["N", 0.6667, 0.6667, 0.1238], ["N", 0.8333, 1.0, 0.1238], ["N", 0.6667, 0.1667, 0.1238], ["N", 0.8333, 0.5, 0.1238], ["N", 0.0, 0.8333, 0.1238], ["N", 1.0, 0.3333, 0.1238], ["Ga", 0.1667, 0.6667, 0.1653], ["Ga", 0.3333, 1.0, 0.1653], ["Ga", 0.1667, 0.1667, 0.1653], ["Ga", 0.3333, 0.5, 0.1653], ["Ga", 0.5, 0.8333, 0.1653], ["Ga", 0.5, 0.3333, 0.1653], ["Ga", 0.6667, 0.6667, 0.1653], ["Ga", 0.8333, 1.0, 0.1653], ["Ga", 0.6667, 0.1667, 0.1653], ["Ga", 0.8333, 0.5, 0.1653], ["Ga", 0.0, 0.8333, 0.1653], ["Ga", 1.0, 0.3333, 0.1653], ["N", 0.0, 0.5, 0.1789], ["N", 0.1667, 0.8333, 0.1789], ["N", 0.0, 0.0, 0.1789], ["N", 0.1667, 0.3333, 0.1789], ["N", 0.3333, 0.6667, 0.1789], ["N", 0.3333, 0.1667, 0.1789], ["N", 0.5, 0.5, 0.1789], ["N", 0.6667, 0.8333, 0.1789], ["N", 0.5, 0.0, 0.1789], ["N", 0.6667, 0.3333, 0.1789], ["N", 0.8333, 0.6667, 0.1789], ["N", 0.8333, 0.1667, 0.1789], ["Ga", 0.0, 0.5, 0.2204], ["Ga", 0.1667, 0.8333, 0.2204], ["Ga", 0.0, 0.0, 0.2204], ["Ga", 0.1667, 0.3333, 0.2204], ["Ga", 0.3333, 0.6667, 0.2204], ["Ga", 0.3333, 0.1667, 0.2204], ["Ga", 0.5, 0.5, 0.2204], ["Ga", 0.6667, 0.8333, 0.2204], ["Ga", 0.5, 0.0, 0.2204], ["Ga", 0.6667, 0.3333, 0.2204], ["Ga", 0.8333, 0.6667, 0.2204], ["Ga", 0.8333, 0.1667, 0.2204], ["N", 0.1667, 0.6667, 0.234], ["N", 0.3333, 1.0, 0.234], ["N", 0.1667, 0.1667, 0.234], ["N", 0.3333, 0.5, 0.234], ["N", 0.5, 0.8333, 0.234], ["N", 0.5, 0.3333, 0.234], ["N", 0.6667, 0.6667, 0.234], ["N", 0.8333, 1.0, 0.234], ["N", 0.6667, 0.1667, 0.234], ["N", 0.8333, 0.5, 0.234], ["N", 0.0, 0.8333, 0.234], ["N", 1.0, 0.3333, 0.234], ["H", 0.3333, 1.0, 0.2556], ["H", 0.1667, 0.1667, 0.2556], ["H", 0.3333, 0.5, 0.2556], ["H", 0.5, 0.8333, 0.2556], ["H", 0.6667, 0.6667, 0.2556], ["H", 0.6667, 0.1667, 0.2556], ["H", 0.8333, 0.5, 0.2556], ["H", 0.0, 0.8333, 0.2556], ["H", 1.0, 0.3333, 0.2556], ["N", 0.2347, 0.3386, 0.9605], ["O", 0.5979, 0.2984, 0.7816], ["Al", 0.4361, 0.9535, 0.751], ["Al", 0.6827, 0.5168, 0.652], ["Al", 0.9907, 0.6495, 0.8438], ["O", 0.4085, 0.4998, 0.7374], ["O", 0.829, 0.082, 0.8011], ["Al", 0.7124, 0.7032, 0.7004], ["O", 0.7637, 0.0096, 0.7381], ["Al", 0.0382, 0.3611, 0.7682], ["B", 0.6039, 0.9035, 0.9555], ["O", 0.3908, 0.785, 0.8312], ["B", 0.06, 0.3424, 0.7092], ["O", 0.0679, 0.658, 0.6212], ["Al", 0.3416, 0.1015, 0.9262], ["O", 0.998, 0.005, 0.8896], ["O", 0.3178, 0.5078, 0.8181], ["O", 0.7333, 0.7427, 0.9501], ["O", 0.0634, 0.3742, 0.811], ["Al", 0.5755, 0.4237, 0.9385], ["O", 0.8804, 0.339, 0.6379], ["Al", 0.7318, 0.3597, 0.8421], ["Al", 0.7666, 0.3882, 0.7628], ["B", 0.2874, 0.9945, 0.7082], ["O", 0.4667, 0.2741, 0.9145], ["O", 0.6375, 0.5345, 0.9069], ["Al", 0.2744, 0.5676, 0.893], ["O", 0.153, 0.455, 0.8692], ["B", 0.2372, 0.6679, 0.7573], ["O", 0.4009, 0.9121, 0.8726], ["N", 0.829, 0.6676, 0.6352], ["N", 0.2838, 0.1352, 0.9597], ["N", 0.7221, 0.864, 0.8751], ["B", 0.2031, 0.4189, 0.805], ["O", 0.575, 0.0476, 0.7758], ["O", 0.6411, 0.8609, 0.6341], ["O", 0.3525, 0.9925, 0.8082], ["B", 0.5014, 0.8363, 0.6354], ["O", 0.0144, 0.8112, 0.6669], ["N", 0.5354, 0.7609, 0.9659], ["O", 0.6769, 0.3611, 0.6353], ["Al", 0.5394, 0.1325, 0.8037], ["O", 0.6682, 0.3827, 0.961], ["Al", 0.4229, 0.6307, 0.717], ["B", 0.585, 0.7851, 0.8785], ["O", 0.0741, 0.3915, 0.6839], ["N", 0.6104, 0.5126, 0.6886], ["Al", 0.8226, 0.9778, 0.6522], ["O", 0.3137, 0.7969, 0.7683], ["O", 0.1752, 0.85, 0.7116], ["Al", 0.867, 0.045, 0.8817], ["O", 0.631, 0.6812, 0.8291], ["O", 0.3839, 0.6955, 0.6328], ["B", 0.5873, 0.3999, 0.7988], ["N", 0.4975, 0.5217, 0.9573], ["O", 0.2107, 0.0042, 0.8985], ["B", 0.1193, 0.0589, 0.9026], ["B", 0.8818, 0.0777, 0.8265], ["Al", 0.9817, 0.2715, 0.6542], ["N", 0.6098, 0.7673, 0.7161], ["O", 0.8456, 0.1409, 0.9076], ["N", 0.2848, 0.7965, 0.9698], ["O", 0.901, 0.1325, 0.6287], ["O", 0.671, 0.4496, 0.8209], ["Al", 0.9246, 0.0886, 0.7168], ["B", 0.3001, 0.1515, 0.6631], ["O", 0.1826, 0.6646, 0.9052], ["O", 0.1547, 0.6489, 0.6711], ["Al", 0.7929, 0.5709, 0.889], ["O", 0.9382, 0.9306, 0.6333], ["N", 0.7336, 0.4585, 0.7297], ["Al", 0.785, 0.794, 0.8454], ["O", 0.6883, 0.396, 0.8749], ["B", 0.6126, 0.4216, 0.7126], ["B", 0.4166, 0.8115, 0.8594], ["Al", 0.2425, 0.5613, 0.6569], ["N", 0.4124, 0.3827, 0.8562], ["Al", 0.0215, 0.8622, 0.7029], ["Al", 0.3641, 0.3867, 0.7646], ["B", 0.2818, 0.0581, 0.8175], ["O", 0.3424, 0.2258, 0.7559], ["O", 0.2734, 0.6532, 0.7273], ["N", 0.1138, 0.5565, 0.7683], ["Al", 0.4317, 0.4454, 0.6714], ["N", 0.8762, 0.2364, 0.9557], ["O", 0.3322, 0.5153, 0.922], ["B", 0.8264, 0.1239, 0.9358], ["B", 0.0747, 0.0471, 0.8336], ["Al", 0.5245, 0.3827, 0.8839], ["B", 0.8029, 0.3895, 0.6481], ["B", 0.0391, 0.5684, 0.9109], ["B", 0.9529, 0.3845, 0.9469], ["O", 0.3048, 0.2727, 0.6704], ["Al", 0.2438, 0.8501, 0.8917], ["O", 0.3654, 0.1947, 0.8237], ["O", 0.6523, 0.1908, 0.8309], ["N", 0.9265, 0.976, 0.8323], ["O", 0.1653, 0.1852, 0.8433], ["O", 0.3528, 0.9441, 0.9263], ["B", 0.3446, 0.4608, 0.9462], ["O", 0.8653, 0.7056, 0.7151], ["N", 0.7458, 0.9729, 0.9466], ["B", 0.8627, 0.5787, 0.7215], ["O", 0.8891, 0.1133, 0.6797], ["O", 0.1534, 0.4021, 0.6349], ["O", 0.5286, 0.9767, 0.9589], ["O", 0.95, 0.9504, 0.9601], ["N", 0.0294, 0.2697, 0.7324], ["B", 0.2225, 0.2124, 0.948], ["O", 0.1528, 0.78, 0.8565], ["O", 0.858, 0.6827, 0.8573], ["Al", 0.9984, 0.6519, 0.6544], ["O", 0.0835, 0.6875, 0.8087], ["O", 0.8483, 0.4925, 0.668], ["B", 0.6316, 0.8964, 0.7258], ["N", 0.3756, 0.0548, 0.7312], ["O", 0.9924, 0.4321, 0.9188], ["O", 0.8019, 0.8217, 0.6715], ["N", 0.4448, 0.7161, 0.8775], ["B", 0.0278, 0.592, 0.7859], ["O", 0.9505, 0.6166, 0.9044], ["O", 0.0074, 0.9952, 0.7159], ["O", 0.1435, 0.9809, 0.822], ["O", 0.9191, 0.4611, 0.8451], ["B", 0.8941, 0.8034, 0.6502], ["O", 0.1711, 0.1755, 0.9199], ["B", 0.5897, 0.6761, 0.9555], ["Al", 0.7522, 0.0961, 0.771], ["O", 0.9023, 0.1694, 0.8498], ["Al", 0.4788, 0.5268, 0.8284], ["O", 0.5262, 0.9238, 0.7248], ["O", 0.5178, 0.4924, 0.6367], ["O", 0.996, 0.494, 0.9648], ["O", 0.2725, 0.0502, 0.6836], ["B", 0.3121, 0.259, 0.8428], ["Al", 0.2545, 0.811, 0.8231], ["Al", 0.0143, 0.3639, 0.848], ["O", 0.4923, 0.4426, 0.7931], ["O", 0.4933, 0.2973, 0.7156], ["O", 0.9838, 0.5787, 0.7193], ["O", 0.4795, 0.9444, 0.6334], ["Al", 0.1518, 0.6794, 0.7075], ["O", 0.8437, 0.28, 0.7655], ["O", 0.3635, 0.5563, 0.6812], ["B", 0.8165, 0.892, 0.9513], ["B", 0.4072, 0.1978, 0.7353], ["B", 0.3785, 0.8952, 0.9513], ["O", 0.8896, 0.5331, 0.7818], ["O", 0.2017, 0.3579, 0.7786], ["O", 0.3129, 0.1176, 0.6358]]}, "definitions": "The barrier for holes is the channel's valence edge less the insulator's, and that for electrons is the insulator's conduction edge less the channel's. By our own rule, the glass's valence edge passes over one filled level for every 20 anions, which in oxides usually puts it 0.2 to 0.7 eV under the highest, and with nitrogen can put it further. Its conduction edge passes over up to as many empty levels that are spread over fewer than ten atoms.", "run_times": ["r²SCAN and HSE06 on the channel's crystal (4 atoms): 11 s on 16 vCPUs (Intel Xeon).", "melt, quench and vibrations of the glass with PET-MAD, 6 runs (132 atoms): 3,272 to 4,086 s each on 4 vCPUs (AMD EPYC).", "r²SCAN relaxation of the glass in the DFT code, 6 runs (132 atoms): 160 to 416 s each on 16 vCPUs (AMD EPYC, Intel Xeon).", "levels of the glass in the DFT code, once with HSE06 and twice with dielectric-dependent PBE0, 6 runs (132 atoms): 178 to 920 s each on 16 vCPUs (AMD EPYC, Intel Xeon).", "melt and quench of the insulator on the channel with PET-MAD, 10 runs (318 atoms): 920 to 4,682 s each on 16 vCPUs (AMD EPYC, Intel Xeon).", "r²SCAN relaxation of the stack in the DFT code, 10 runs (408 atoms): 345 to 1,339 s each on 16 vCPUs (AMD EPYC, Intel Xeon)."]}